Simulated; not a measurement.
{"fragment": "CH3NHCH", "formula": "C2H5N", "face": "Ni(111)", "about": "Part of a network of reactions for the thermal atomic layer deposition of Ni on itself. The slab was cut from the crystal at rev-vdW-DF2's lattice (a = 3.497 Å), and is 6.1 Å thick, with its lowest 50% of atoms held. It's a magnet in rev-vdW-DF2, with up to 0.7 μB on an atom, and the learned potentials that proposed its structures take no spin. In rev-vdW-DF2's tests of this slab with Cl, CO and an adatom, a finer k-mesh than the energies' moved an energy of adsorption by up to 0.01 eV (0.8%), a wider cell (where the site was the same) by 0.007 eV (0.4%), and more held layers by 0.01 eV (0.6%), where the percentages are of those energies' mean size. r²SCAN+rVV10 makes the clean slab a stronger magnet than rev-vdW-DF2 does (0.81 μB an atom against 0.65), and can stand apart on it: counted from CH₄ and H₂, it puts a C atom 0.48 eV higher, against at most 0.13 on the pure metals without spin.", "method": "Plane-wave PAW DFT. rev-vdW-DF2 made the structures and vibrations, from starts that learned potentials proposed, and r²SCAN+rVV10, optB88-vdW and RPBE are single points on those structures. optB88-vdW is close kin to rev-vdW-DF2, so their agreement shows little, and RPBE has no dispersion, so it binds large fragments too weakly. A star marks what is adsorbed. Each fragment is alone in its cell on a clean face, where a film that grows is crowded and rough. Energies are electronic, with no zero-point energy unless they say so. The slab is Ni64, with its lowest 32 atoms held, in a cell of 0.85 nm² by 22.5 Å, with a dipole correction. Its k-mesh is 2×2 shifted for structures and 3×3 shifted for energies, which are extrapolated from a Gaussian smearing of 0.2 eV. Each energy had a search for lower electronic states. rev-vdW-DF2's also tested for a magnet, and the other methods have spin only where it found one. Free molecules and solids were relaxed in rev-vdW-DF2 too, in cells and meshes of their own, and each method has one cutoff for them and the slab. Atoms count as bonded within 1.22 times the sum of their covalent radii plus 0.1 Å, and hollows of different stacking aren't told apart. Wavenumbers are with the slab held still, so by the reduced mass the stretch of a bond to one of its atoms is too low, by up to about half where that atom is much the lighter.", "search": "The learned potential PET-MAD relaxed 112 starts, which were made by docking it at random sites. It then tried 64 changes to the lowest. Another learned potential relaxed 144 more starts. DFT relaxed 5 of the proposed structures.", "known_errors": ["Against 9 binding energies of H, O and small molecules on Ru, Rh and Ir, derived from measurements, the mean absolute error was 0.33 eV (29% of the mean size) in rev-vdW-DF2, 0.49 (43%) in r²SCAN+rVV10, 0.33 (29%) in optB88-vdW and 0.29 (25%) in RPBE. In rev-vdW-DF2, all of them were too strong. RPBE's error is mostly that of NH₃ and two alkanes, which it binds too weakly or not at all. In rev-vdW-DF2, 7 differences between them of over 0.2 eV (0.61 on average) were 25% off, and 100% had the right sign. So rev-vdW-DF2 missed our pass mark (0.2 eV and 25%, with differences under 50% off and 85% right in sign). Trends between faces are barely tested. No measured case had a halogen, a precursor or a large ligand, or was on Mo or a compound.", "A random 75 early fragments were searched again, about three times as hard and from another seed. In rev-vdW-DF2 that found a state over 0.1 eV lower (3% of a mean formation energy) in 6 of them, by at most 0.8 eV. The larger ones among them had had about 50 to 65 starts on PET-MAD, where later ones have 112."], "first_starts_that_became_something_else_on_PET-MAD": {"CH3NHC* + H*": 1}, "formation_energy_eV": {"reaction": "2 CH4(g) + NH3(g) → CH3NHCH* + 3 H2(g)", "rev-vdW-DF2": 1.74, "r²SCAN+rVV10": 2.0, "optB88-vdW": 1.74, "RPBE": 3.01, "range": "1.27 eV, 60% of their mean size (0.26 eV without RPBE)", "signs": "agree"}, "in_rev-vdW-DF2": {"bonded": "C to 2 Ni; N to 1 Ni", "bonds_to_the_slab_Å": {"C1–Ni(s)": [1.89, 1.91], "N3–Ni(s)": [1.98]}, "own_bonds_Å": {"C1–H2": 1.11, "C1–N3": 1.46, "N3–H4": 1.03, "N3–C5": 1.48, "C5–H6": 1.1, "C5–H7": 1.1, "C5–H8": 1.1}, "bader_charge_e": -0.21, "bader_charges_e": {"C1": -0.03, "H2": 0.04, "N3": -0.97, "H4": 0.38, "C5": 0.3, "H6": 0.01, "H7": 0.04, "H8": 0.03}, "work_function_eV": {"clean": 5.33, "with_it": 4.26}, "d_band_centre_of_the_bonded_atoms_when_clean_eV": -1.46, "moment_of_the_cell_μB": {"clean": 41.45, "with_it": 40.12}, "largest_move_of_a_slab_atom_Å": 0.12, "wavenumbers_cm-1": "97 126 192 196 286 388 420 506 567 820 916 1037 1090 1101 1178 1346 1388 1427 1435 2877 2919 2993 3030 3325", "poses_and_their_eV_above_it_on_the_structures_mesh": [["C to 2 Ni; N to 1 Ni", 0.0], ["C to 3 Ni; H to 1 Ni", 0.01], ["C to 2 Ni; N to 1 Ni", 0.03], ["C to 3 Ni; H to 1 Ni", 0.05]], "structure_Å": "C1 0.00 0.00 1.51; H2 0.57 -0.51 2.31; N3 -1.16 0.73 2.01; H4 -0.89 1.66 2.35; C5 -2.00 0.04 3.01; H6 -1.42 -0.15 3.92; H7 -2.34 -0.91 2.58; H8 -2.87 0.67 3.24; Ni(s) 0.88 0.89 0.10; Ni(s) -0.38 -1.22 0.09; Ni(s) -1.68 0.93 0.11"}, "run_times": ["a search for a fragment's poses with the learned potential PET-MAD (72 atoms): 400 s on 16 vCPUs (AMD EPYC).", "relaxations with a learned potential, and not DFT (72 atoms): 20 s on one shared H100.", "rev-vdW-DF2 relaxation of a slab, 6 runs (64 to 72 atoms): 78 to 486 s each on 16 vCPUs (AMD EPYC, Intel Xeon).", "rev-vdW-DF2 single point on a slab, with a search for lower electronic states, 4 runs (64 to 72 atoms): 145 to 535 s each on 16 vCPUs (AMD EPYC, Intel Xeon).", "r²SCAN+rVV10 single point on a slab, with a search for lower electronic states, 2 runs (64 to 72 atoms): 550 to 614 s each on 16 vCPUs (AMD EPYC, Intel Xeon).", "optB88-vdW single point on a slab, with a search for lower electronic states, 2 runs (64 to 72 atoms): 158 to 336 s each on 16 vCPUs (AMD EPYC, Intel Xeon).", "RPBE single point on a slab, with a search for lower electronic states, 2 runs (64 to 72 atoms): 316 to 455 s each on 16 vCPUs (Intel Xeon).", "rev-vdW-DF2 force constants of an adsorbate by finite differences in the DFT code, 2 runs (72 atoms): 743 to 1,487 s each on 16 vCPUs (Intel Xeon)."]}